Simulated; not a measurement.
{"formula": "Pd2HfAl", "space_group": "Fm-3m", "property": "the elastic constants, and the bulk, shear and Young's moduli, in a hybrid", "method": {"name": "small strains in a hybrid, starting from the crystal as relaxed in r²SCAN0", "program": "dft", "run_in": "r²SCAN0", "as_run": ["There are no elastic constants in r²SCAN0. A strained cell's energy doesn't fit a stress that is linear in the strain, as happens near an instability. That was in r²SCAN at r²SCAN0's lattice, where the cells are first relaxed, so none was run in r²SCAN0."], "in_general": "The crystal is strained slightly along each independent direction, in the hybrid that relaxed it and its own magnetic order. Each cell's atoms are relaxed on a coarse k-mesh, and r²SCAN's change of stress on a fine one corrects for that, except in a magnetic or correlated insulator, or where a strain nearly closes r²SCAN's gap. The moduli are Hill's means at 0 K. The DFT code relaxes the crystal and each strained cell's atoms, and gives the stresses. Our own scripts combine them and fit the constants."}, "values": {"bulk_modulus_in_GPa": null, "shear_modulus_in_GPa": null, "Young's_modulus_in_GPa": null}, "structure": {"cell": {"a": 6.368}, "sites": [["Pd", "8c", 0.25, 0.25, 0.25], ["Hf", "4a", 0, 0, 0], ["Al", "4b", 0.5, 0.5, 0.5]], "relaxed_in": "r²SCAN0", "starting_structure": "a calculated one from the Materials Project"}, "notes_on_the_results": {"notes": ["There are no elastic constants in r²SCAN0. A strained cell's energy doesn't fit a stress that is linear in the strain, as happens near an instability. That was in r²SCAN at r²SCAN0's lattice, where the cells are first relaxed, so none was run in r²SCAN0."]}, "run_times": {"this_calculation": ["r²SCAN relaxation in a fixed cell for the elastic constants (4 atoms, 16×16×16 k-mesh, 1 step): 14 s on 4 vCPUs (Intel Xeon).", "r²SCAN relaxation in a fixed cell for the elastic constants, 2 runs (4 atoms, 16×16×16 k-mesh, 5 steps): 32 to 78 s each on 16 vCPUs.", "Together these used 30 vCPU-minutes."]}}